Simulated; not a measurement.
{"formula": "Ba3CoN2F", "space_group": "P4/mmm", "property": "band gap", "method": {"name": "HSE06, without phonons or spin–orbit coupling", "program": "dft", "known_error": "In our tests on 44 magnetic insulators of 3d metals, HSE06 missed the measured gap, mostly an edge of absorption, by 0.7 eV on average, and was usually too wide."}, "notes": ["Whether the gap is direct is judged in the zone of the magnetic cell, which is twice as large as the crystal's primitive cell and folds its bands.", "HSE06 can hold up moments and open a false gap in a compound that is really a metal, as many with one d electron or a mixed valence are.", "The remaining notes are on the crystal's structure and ground state.", "A non-collinear magnetic order, of which none was calculated, may be lower.", "r²SCAN can give a metal moments that are too large, or that the real one lacks, and can choose the wrong order."], "caution": "The crystal's structure or ground state is in some doubt; see the notes after the results.", "values": {"band_gap_eV": 0.21, "gap_type": "indirect", "least_direct_gap_eV": 0.27}, "structure": {"cell": {"a": 4.079, "c": 9.003}, "sites": [["Ba", "1a", 0, 0, 0], ["Ba", "2h", 0.5, 0.5, 0.3082], ["Co", "1b", 0, 0, 0.5], ["N", "2g", 0, 0, 0.3003], ["F", "1c", 0.5, 0.5, 0]], "relaxed_in": "r²SCAN", "starting_structure": "a calculated one, made by putting other elements into a structure from the Materials Project or the Crystallography Open Database and relaxing it with the learned potential PET-OMat"}, "ground_state": {"method": "r²SCAN", "program": "dft", "energy_above_hull_meV_per_atom": 84, "band_gap_eV": 0.0, "magnetic_order": "antiferromagnetic"}, "notes_on_the_results": {"notes": ["The remaining notes are on the crystal's structure and ground state.", "Without a U, r²SCAN may turn an insulating nitride with moments into a metal: in our tests HSE06 opened a gap of over 0.3 eV in 12 of 40 such metals."]}, "run_times": {"this_property": ["HSE06 single point with band energies, 2 runs (14 atoms, 50 k-points, spin-polarised): 40 s (bands at 5 k-points) and 56 s (bands at 3 k-points) on 16 vCPUs (AMD EPYC).", "PBEsol+U single point, 2 runs (14 atoms, 16 k-points, spin-polarised): 10 to 12 s each on 4 vCPUs (AMD EPYC).", "PBEsol+U search for the lowest filling of the orbitals (14 atoms, 16 k-points, spin-polarised, light settings): 57 s on 4 vCPUs (AMD EPYC).", "HSE06 single point with band energies (14 atoms, 50 k-points, bands at 5 k-points, spin-polarised): 5.6 min on 16 vCPUs (AMD EPYC).", "Together these used 2.0 vCPU-hours."]}}